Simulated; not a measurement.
{"formula": "Ba4Al5", "space_group": "P6_3/mmc", "property": "plasma frequency and Fermi velocity", "method": {"name": "r²SCAN", "program": "The DFT code and BoltzTraP2 26.3.1", "known_error": "In our tests on 28 metals, its plasma frequencies missed the measured ones by 13% in the median and were mostly too high, most of all in the magnets Fe and FeSn, at 1.7 and 2.6 times the measured."}, "notes": ["BoltzTraP2 interpolated the bands from 240 irreducible k-points. The sums over the Fermi surface are at 300 K, without spin–orbit coupling. The plasma frequency is Drude's, unscreened. All electrons are taken to have one mean free path λ, which isn't calculated. Correlations that make electrons heavier are left out.", "These are the figures of the magnetic order that is given, and can change much with that order."], "caution": "The crystal's structure or ground state is in some doubt; see the notes after the results.", "structure": {"cell": {"a": 6.097, "c": 17.937}, "sites": [["Ba", "4e", 0, 0, 0.1432], ["Ba", "4f", "1/3", "2/3", 0.0719], ["Al", "4f", "1/3", "2/3", 0.6374], ["Al", "6h", 0.4918, 0.9836, 0.25]], "relaxed_in": "r²SCAN", "starting_structure": "a calculated one from the Materials Project"}, "values": {"plasma_frequency_eV": 1.41, "rms_fermi_velocity_1e5_m_per_s": 2.53, "resistivity_times_mean_free_path_1e-16_ohm_m2": 72.8, "lowest_plasma_frequency_eV": 1.29, "highest_plasma_frequency_eV": 1.62, "resistivity_times_mean_free_path_along_best_axis_1e-16_ohm_m2": 61.6, "resistivity_times_mean_free_path_along_worst_axis_1e-16_ohm_m2": 80.0, "spin_polarisation_of_current_percent": 21}, "ground_state": {"method": "r²SCAN", "program": "dft", "energy_above_hull_meV_per_atom": 0, "magnetic_order": "ferromagnetic", "kind_of_order_is_decided_in_this_method": false}, "notes_on_the_results": {"notes": ["The plasma frequency is 1.29 eV in the ab plane and 1.62 along c, with a root mean square of 1.41.", "The resistivity times λ is 80.0 × 10⁻¹⁶ Ω m² in the ab plane and 61.6 along c, with a harmonic mean of 72.8.", "The mean plasma frequency is 1.09 eV for the majority spin and 0.88 eV for the minority spin, which add in squares. In these sums the two spins have 0.15 and 0.22 states per eV and atom, with root-mean-square velocities of 3.09 and 2.07 × 10⁵ m/s. With one relaxation time, the current's spin polarisation is 21%, in favour of the majority spin.", "The remaining notes are on the crystal's structure and ground state.", "The magnetic order is undecided, since a rougher run with opposed spins, which are slight within the atomic spheres, ended near or below parallel spins and wasn't followed up. DFT often gives a metal weak moments that the real one lacks, so this one's may not be real."]}, "run_times": {"this_property": ["r²SCAN single point with band energies, 2 runs (18 atoms, 192 k-points, spin-polarised): 3.0 min (bands at 20 k-points) and 3.9 min (bands at 48 k-points) on 4 vCPUs (Intel Xeon).", "r²SCAN single point with band energies, 5 runs (18 atoms, 192 k-points, spin-polarised): from 45 s (bands at 108 k-points) to 3.9 min (bands at 320 k-points) on 16 vCPUs (Intel Xeon), summing to 13 min.", "BoltzTraP2, band interpolation and Boltzmann transport, 4 runs (18 atoms): from 3 s (15 bands, 108 irreducible k-points) to 9 s (16 bands, 240 irreducible k-points) on 4 vCPUs, summing to 28 s.", "Together these used 4.0 vCPU-hours."]}}